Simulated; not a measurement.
{"formula": "ScPt9Sn2", "space_group": "P4/mmm", "property": "plasma frequency and Fermi velocity", "method": {"name": "r²SCAN", "program": "The DFT code and BoltzTraP2 26.3.1", "known_error": "In our tests on 28 metals, its plasma frequencies missed the measured ones by 13% in the median and were mostly too high, most of all in the magnets Fe and FeSn, at 1.7 and 2.6 times the measured."}, "notes": ["BoltzTraP2 interpolated the bands from 270 irreducible k-points. The sums over the Fermi surface are at 300 K, without spin–orbit coupling. The plasma frequency is Drude's, unscreened. All electrons are taken to have one mean free path λ, which isn't calculated. Correlations that make electrons heavier are left out."], "values": {"plasma_frequency_eV": 2.66, "rms_fermi_velocity_1e5_m_per_s": 3.07, "resistivity_times_mean_free_path_1e-16_ohm_m2": 22.8, "lowest_plasma_frequency_eV": 2.57, "highest_plasma_frequency_eV": 2.7, "resistivity_times_mean_free_path_along_best_axis_1e-16_ohm_m2": 22.3, "resistivity_times_mean_free_path_along_worst_axis_1e-16_ohm_m2": 23.9}, "structure": {"cell": {"a": 4.004, "c": 12.062}, "sites": [["Sc", "1a", 0, 0, 0], ["Pt", "1c", 0.5, 0.5, 0], ["Pt", "2e", 0, 0.5, 0.5], ["Pt", "2h", 0.5, 0.5, 0.3329], ["Pt", "4i", 0, 0.5, 0.163], ["Sn", "2g", 0, 0, 0.3305]], "relaxed_in": "r²SCAN", "starting_structure": "a calculated one from the Alexandria database"}, "ground_state": {"method": "r²SCAN", "program": "dft", "energy_above_hull_meV_per_atom": 1, "magnetic_order": "none"}, "notes_on_the_results": {"notes": ["The plasma frequency is 2.70 eV in the ab plane and 2.57 along c, with a root mean square of 2.66. On their own k-mesh, these sums have 0.46 states per eV and atom at the Fermi level.", "The resistivity times λ is 22.3 × 10⁻¹⁶ Ω m² in the ab plane and 23.9 along c, with a harmonic mean of 22.8."]}, "run_times": {"this_property": ["r²SCAN single point with band energies (12 atoms, 256 k-points, bands at 50 k-points): 25 s on 4 vCPUs (AMD EPYC).", "r²SCAN single point with band energies, 4 runs (12 atoms, 256 k-points): from 12 s (bands at 115 k-points) to 29 s (bands at 320 k-points) on 16 vCPUs (AMD EPYC), summing to 80 s.", "BoltzTraP2, band interpolation and Boltzmann transport, 3 runs (12 atoms, 9 bands): from 4 s (50 irreducible k-points) to 5 s (270 irreducible k-points) on 4 vCPUs (AMD EPYC), summing to 13 s.", "Together these used 24 vCPU-minutes."]}}